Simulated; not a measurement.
{"formula": "LiBaPuTe3", "space_group": "Cmcm", "property": "relaxed structure and formation energy", "method": {"name": "r²SCAN+rVV10", "program": "dft", "known_error": "On compounds of Pa to Cm in our tests, with or without rVV10, it missed over 50 measured formation enthalpies by 0.07 to 0.08 eV per atom and 147 volumes by 2.2% on average."}, "notes": ["A learned potential took the relaxation's first steps, and DFT finished it. No distortion of lower symmetry was looked for, except any that an order of spins or orbitals brings, so the crystal may be unstable against one.", "The values with spin–orbit coupling rest on a further run, with no atom moved and the spins started along c. All the others leave it out. With Pa to Cm we haven't tested the coupling's effect on the formation energy against measurement, and it can differ much between functionals and between programs.", "The hull is built from a list of measured and predicted phases of these elements, in the same method. Most of those were relaxed by a learned potential and then loosely by DFT, which in a few left the potential's cell as it was.", "In our tests the cohesive energies of Th to Cm missed by up to 1 eV per atom.", "The density takes Pu's mass number as 244.", "A label such as Te1 counts that element's sites, in the structure's order.", "The formation energy is relative to bcc Li, bcc Ba, distorted δ-Pu (not its usual form, antiferromagnetic in r²SCAN+rVV10, unlike the real metal) and trigonal Te.", "Our list of phases has no other structure of this formula, so none was compared.", "A partly filled 5f shell has several states in r²SCAN, and a calculation can end in one that is up to 0.1 eV per atom above the lowest, with another gap and another ranking of the magnetic orders.", "The moments on plutonium are the spins alone, without the orbital moment, which opposes the spin and is usually as large or larger. The real moments on plutonium, and their order, may be quite different, or they may vanish. With five 5f electrons plutonium's real moment is about 1 μB at most, and with six it is zero, so a larger spin here doesn't mean a larger real moment.", "Plutonium has no stable isotope, so this crystal is radioactive.", "Its gap is called direct or indirect in the zone of the magnetic cell, which is twice as large as the crystal's primitive cell and folds its bands.", "With moments on an open 5f shell, the gap in r²SCAN+rVV10 was typically one to two thirds of HSE06's in our tests, both without spin–orbit coupling, which may narrow them.", "With spin–orbit coupling a gap in r²SCAN+rVV10 is usually too narrow, so it needn't be nearer the real one than the gap without.", "r²SCAN+rVV10 can choose the wrong magnetic order, or give one to a crystal that really has none."], "caution": "Some of these results are doubtful; see the notes after them.", "values": {"formation_energy_eV_per_atom": -1.612, "energy_above_hull_meV_per_atom": 0, "cohesive_energy_eV_per_atom": 4.12, "band_gap_eV": 0.82, "gap_is_direct": false, "least_direct_gap_eV": 0.86, "density_g_per_cm3": 6.46, "volume_Å3_per_atom": 33.06, "magnetic_order": "antiferromagnetic", "kind_of_order_is_decided_in_this_method": true, "net_moment_μB_per_formula_unit": 0.0, "formation_energy_with_spin_orbit_eV_per_atom": -1.59, "band_gap_with_spin_orbit_eV": 0.69, "dimensions_of_bonding": 3, "is_polar": false, "nearest_neighbours_Å": {"Li–Te": 2.75, "Pu–Te": 3.11, "Ba–Te": 3.47}, "neighbours": {"Li": "4 Te at 2.75 Å [LiTe₄ tetrahedron, angles 106 to 114°]", "Ba": "8 Te (2 at 3.47, 4 at 3.59 and 2 at 3.97 Å)", "Pu": "6 Te (2 at 3.11 and 4 at 3.16 Å) [PuTe₆ octahedron, angles 86 to 94°]", "Te1": "2 Li at 2.75 Å (114° apart), 2 Pu at 3.11 Å and 2 Ba at 3.47 Å", "Te2": "1 Li at 2.75 Å, 2 Pu at 3.16 Å and 3 Ba (2 at 3.59 and 1 at 3.97 Å)"}, "shortest_distances_of_other_pairs_Å": {"Li–Pu": 3.73}, "lowest_mixture_of_other_formulas": [{"formula": "Pu2Te3", "space_group": "Pnma", "share_of_atoms": 0.417, "formation_energy_eV_per_atom": -1.416, "structure_is_by_analogy": true}, {"formula": "BaTe", "space_group": "Fm-3m", "share_of_atoms": 0.333, "formation_energy_eV_per_atom": -2.114, "structure_is_from": "the Materials Project"}, {"formula": "Li2Te", "space_group": "Fm-3m", "share_of_atoms": 0.25, "formation_energy_eV_per_atom": -1.178, "structure_is_from": "the Materials Project"}], "energy_above_that_mixture_meV_per_atom": -23}, "structure": {"cell": {"a": 4.623, "b": 14.78, "c": 11.613}, "sites": [["Li", "4c", 0, 0.4739, 0.25], ["Ba", "4c", 0, 0.7506, 0.25], ["Pu", "4a", 0, 0, 0], ["Te", "4c", 0, 0.0752, 0.25], ["Te", "8f", 0, 0.3622, 0.0604]], "relaxed_in": "r²SCAN+rVV10", "before_relaxation": {"source": "a calculated one from the Open Quantum Materials Database", "space_group": "Cmcm", "cell": {"a": 4.604, "b": 14.951, "c": 11.623}, "sites": [["Li", "4c", 0, 0.4725, 0.25], ["Ba", "4c", 0, 0.75, 0.25], ["Pu", "4a", 0, 0, 0], ["Te", "4c", 0, 0.0734, 0.25], ["Te", "8f", 0, 0.3631, 0.0591]]}}, "notes_on_the_results": {"notes": ["Through its 4 Te, Li shares edges with 3 Ba and 4 Pu, and corners with 2 Li (Li–Te–Li 114°) and 4 Ba. Through its 8 Te, Ba shares faces with 2 Ba, edges with 3 Li, 4 Ba and 6 Pu, and corners with 4 Li and 4 Pu. Through its 6 Te, Pu shares edges with 4 Li, 6 Ba and 2 Pu, and corners with 4 Ba and 2 Pu (Pu–Te–Pu 138°).", "In rougher runs, whose k-points may differ, another magnetic order lies only 3.8 meV per Pu above the one that is given, and has a gap in r²SCAN+rVV10 that is about 0.3 eV narrower.", "Spin–orbit coupling changes the gap by at most a third, and on average narrows the direct gaps by under a third of the least one, so the bands are taken not to be inverted by it. Its band edges weren't searched for again with spin–orbit coupling, so its gap with that may be too wide."]}, "run_times": {"relaxation_and_ground_state": ["The learned potential PET-OMat, first guess at the structure, which DFT may not use (12 atoms): 9 s on 4 vCPUs (Intel Xeon).", "r²SCAN+rVV10 single point (12 atoms, 24 k-points, spin-polarised): 2.4 min on 4 vCPUs (Intel Xeon).", "r²SCAN+rVV10 single point, 13 runs (spin-polarised): from 15 s (12 atoms, 81 k-points, light settings) to 2.6 min (12 atoms, 96 k-points) on 16 vCPUs, summing to 20 min.", "r²SCAN+rVV10 relaxation, 2 runs (spin-polarised): 7.5 min (12 atoms, 81 k-points, 7 steps) and 9.8 min (24 atoms, 24 k-points, 4 steps) on 16 vCPUs (Intel Xeon).", "r²SCAN+rVV10 single point with band energies, 3 runs (24 atoms, spin-polarised): from 77 s (20 k-points, bands at 11 k-points) to 3.4 min (48 k-points, bands at 86 k-points) on 16 vCPUs (Intel Xeon), summing to 7.6 min.", "r²SCAN+rVV10+SOC single point with band energies (24 atoms, 20 k-points, bands at 11 k-points): 2.0 h on 16 vCPUs (Intel Xeon).", "Together these used 44 vCPU-hours."]}}